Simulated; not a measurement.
{"fragment": "(CH3)3CNH2", "formula": "C4H11N", "covered_by": "(EtCp)*, 3 in the cell, or 1.9 a nm²", "abbreviations": {"EtCp": "ethylcyclopentadienyl, C7H9"}, "face": "Ru(0001)", "about": "Part of a network of reactions for the thermal atomic layer deposition of Ru on itself. The slab was cut from the crystal at rev-vdW-DF2's lattice (a = 2.711, c = 4.276 Å), and is 6.4 Å thick, with its lowest 50% of atoms held. In rev-vdW-DF2's tests of this slab with Cl, CO and an adatom, a finer k-mesh than the energies' moved an energy of adsorption by up to 0.01 eV (0.5%), a wider cell (where the site was the same) by 0.01 eV (0.6%), and more held layers by 0.07 eV (3.3%), where the percentages are of those energies' mean size.", "method": "Plane-wave PAW DFT in our DFT code. rev-vdW-DF2 made the structures and vibrations, from starts that learned potentials proposed, and r²SCAN+rVV10, optB88-vdW and RPBE are single points on those structures. optB88-vdW is close kin to rev-vdW-DF2, so their agreement shows little. RPBE has no dispersion, so it binds large fragments too weakly, to the slab and to each other. A star marks what is adsorbed. Energies are electronic, with no zero-point energy unless they say so. PET-MAD ran with D3 dispersion. The slab is Ru100, with its lowest 50 atoms held, in a cell of 1.59 nm² by 25 Å, with a dipole correction. Its k-mesh is 2×2 shifted for structures and 3×3 shifted for energies, which are extrapolated from a Gaussian smearing of 0.2 eV. Each energy had a search for lower electronic states. rev-vdW-DF2's also tested for a magnet, and the other methods have spin only where it found one. In a bond or a structure the slab's atoms are marked (s) and the layer's (l), and z is from the slab's highest atom under the layer alone. Atoms count as bonded within 1.22 times the sum of their covalent radii plus 0.1 Å, and hollows of different stacking aren't told apart. Wavenumbers are with the slab held still, so by the reduced mass the stretch of a bond to one of its atoms is too low, by up to about half where that atom is much the lighter. The layer is held still too, so the stretch of a heavy atom's bond to one of its light atoms can be several times too low. The layer's copies are spectators, and whatever the equation names is added to them. Every structure has that same count, which stay whole on the slab but are arranged anew, and its energy is taken against the layer alone, as its own search arranged it, which needn't be the lowest way. What is added can squeeze the spectators into the rest of a small cell, which can cost more than on a wide face at this coverage. Only a metal atom that is added, bare or in a complex, may bond to spectators, and not if one of its ligands is their like. Any other bond to one counts as another species, and so as another step. Whether such a layer would form, or last at a process's temperature, isn't tested here.", "the_layer_alone_in_rev-vdW-DF2": {"copies_by_their_bonds": {"C to 1 Ru (×4); C to 2 Ru": 2, "C to 1 Ru (×5)": 1}}, "known_errors": ["Against 9 binding energies of H, O and small molecules on Ru, Rh and Ir, derived from measurements, the mean absolute error was 0.33 eV (29% of the mean size) in rev-vdW-DF2, 0.49 (43%) in r²SCAN+rVV10, 0.33 (29%) in optB88-vdW and 0.29 (25%) in RPBE. In rev-vdW-DF2, all of them were too strong. RPBE's error is mostly that of NH₃ and two alkanes, which it binds too weakly or not at all. In rev-vdW-DF2, 7 differences between them of over 0.2 eV (0.61 on average) were 25% off, and 100% had the right sign. So rev-vdW-DF2 missed our pass mark (0.2 eV and 25%, with differences under 50% off and 85% right in sign). Trends between faces are barely tested. No measured case had a halogen, a precursor or a large ligand, or was on Mo or a compound.", "That check is of clean faces. Among spectators only two values were checked, water's binding among O on Ru and CO's barrier to burning among O on Rh (with 0.44 of a layer, against the measured 0.5), and the mean absolute error was 0.18 eV (20% of the mean size) in rev-vdW-DF2, 0.33 (37%) in r²SCAN+rVV10, 0.18 (21%) in optB88-vdW and 0.27 (30%) in RPBE. These are too few for a pass.", "A lower arrangement may exist. A fragment that is no step's reactant has seldom had such a start.", "Of 161 random states and tops on covered faces, a search twice as long from another seed found one lower by over 0.1 eV for 29 (18%), by 1.12 eV at most, and only a higher one for 25. It found one for 1 of the 2 that had none.", "In 14 random cases with no spin in the narrower cells, VASP's r²SCAN+rVV10 gave the saddles' heights over their two ends within 0.008 eV of this program's on average (1.0% of their mean size), and 0.04 eV at worst."], "search": "The learned potential PET-MAD relaxed 73 starts, and then 32 changes to the lowest. Another learned potential relaxed the lowest again. DFT relaxed 4 of the proposed structures.", "reaction": "(CH3)3CNH2(g) → (CH3)3CNH2*", "its_energy_eV": {"covered": {"rev-vdW-DF2": -1.09, "r²SCAN+rVV10": -1.18, "optB88-vdW": -1.26, "RPBE": 0.13, "range": "1.39 eV, 152% of their mean size (0.17 eV without RPBE)", "signs": "differ, but only by RPBE's"}, "clean": {"rev-vdW-DF2": -1.44, "r²SCAN+rVV10": -1.65, "optB88-vdW": -1.48, "RPBE": -0.3}}, "rise_from_the_clean_face_eV": {"rev-vdW-DF2": 0.35, "r²SCAN+rVV10": 0.47, "optB88-vdW": 0.22, "RPBE": 0.44, "range": "0.25 eV, 68% of their mean size (0.25 eV without RPBE)", "signs": "agree"}, "in_rev-vdW-DF2": {"bonded": "N to 1 Ru", "bonded_on_the_clean_face": "N to 1 Ru", "bonds_to_the_slab_Å": {"N14–Ru(s)": [2.26]}, "own_bonds_Å": {"C1–C5": 1.53, "C5–C6": 1.54, "C5–C10": 1.53, "C5–N14": 1.5}, "bader_charge_e": 0.06, "bader_charges_e": {"C1": 0.01, "C5": 0.33, "C6": 0.02, "C10": 0.01, "N14": -0.96}, "work_function_eV": {"the_layer_alone": 3.76, "with_it": 3.37}, "wavenumbers_cm-1": "50 60 63 95 125 184 230 274 287 320 357 395 428 514 557 733 861 907 915 929 982 985 1052 1096 1174 1227 1294 1338 1341 1368 1398 1407 1411 1428 1444 1450 1542 2835 2858 2925 2951 2957 2991 2995 2999 3007 3251 3321", "to_the_nearest_spectators_Å": ["H11–H(l) 2.36", "H15–H(l) 2.50", "C1–H(l) 2.90"], "structure_Å": "C1 0.00 0.00 3.22; H2 0.10 -0.62 2.30; H3 -0.04 -0.68 4.09; H4 -0.96 0.55 3.15; C5 1.18 0.96 3.34; C6 1.07 1.77 4.64; H7 0.12 2.34 4.67; H8 1.09 1.11 5.52; H9 1.90 2.49 4.73; C10 2.50 0.19 3.32; H11 3.36 0.88 3.39; H12 2.55 -0.52 4.16; H13 2.61 -0.37 2.37; N14 1.16 1.93 2.20; H15 0.31 2.50 2.27; H16 1.95 2.58 2.30; Ru(s) 1.20 1.66 -0.04; H(l) 5.54 0.80 2.50; H(l) -0.81 4.70 2.70; H(l) -2.18 -1.73 2.39"}, "notes": ["Some of the clean face's values are from a cell of another width."], "run_times": ["a search for a fragment's layers with the learned potential PET-MAD (244 atoms): 4,527 s on 16 vCPUs (AMD EPYC).", "anneals by molecular dynamics, and relaxations with a learned potential, and not DFT (148 atoms): 138 s on one shared H100.", "relaxations with a learned potential, and not DFT, 2 runs (148 to 164 atoms): 2 s each on one shared H100.", "rev-vdW-DF2 relaxation of a slab in our DFT code, 8 runs (148 to 164 atoms): 493 to 2,624 s each on 16 vCPUs (AMD EPYC, Intel Xeon).", "rev-vdW-DF2 single point on a slab in our DFT code, with a search for lower electronic states, 4 runs (148 to 164 atoms): 71 to 922 s each on 16 vCPUs (AMD EPYC).", "a search for a fragment's poses with the learned potential PET-MAD (116 atoms): 797 s on 16 vCPUs (AMD EPYC).", "a search for a fragment's poses among spectators with the learned potential PET-MAD (164 atoms): 826 s on 16 vCPUs (AMD EPYC).", "r²SCAN+rVV10 single point on a slab in our DFT code, with a search for lower electronic states, 2 runs (148 to 164 atoms): 371 to 837 s each on 16 vCPUs (AMD EPYC, Intel Xeon).", "optB88-vdW single point on a slab in our DFT code, with a search for lower electronic states, 2 runs (148 to 164 atoms): 122 to 160 s each on 16 vCPUs (AMD EPYC).", "RPBE single point on a slab in our DFT code, with a search for lower electronic states, 2 runs (148 to 164 atoms): 97 to 114 s each on 16 vCPUs (AMD EPYC).", "rev-vdW-DF2 force constants of an adsorbate by finite differences in our DFT code, 3 runs (164 atoms): 1,212 to 1,561 s each on 16 vCPUs (AMD EPYC)."]}